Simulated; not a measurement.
{"formula": "CaTiO3", "space_group": "Pnma", "property": "core-level binding energy in X-ray photoemission", "of": {"line": "Ti 2p3/2"}, "method": {"name": "HSE06 without the valence electrons' spin–orbit coupling, with a core electron taken out of one atom in a supercell of 80 atoms, and the valence electrons relaxed (ΔSCF)", "program": "dft", "known_error": "In our tests without moments, this calculation in HSE06 missed 25 measured lines of B to Ti by 0.45 eV on average, mostly on the low side."}, "notes": ["The hole leaves the supercell charged. The DFT code adds 0.38 eV for its periodic images, with the electrons' permittivity of 5.6 to 5.7 that it gives in r²SCAN.", "Counted from the valence band's top, an energy tells as much of that top as of the atom's charge, and a spectrum that is counted from the Fermi level would lie higher.", "The energies are the calculation's own, with no measured line to set their scale. In the supercell, the DFT code's search for a lower state of the electrons was off. Satellites, vibrations and surfaces are left out.", "The remaining notes are on the crystal's structure and ground state.", "The gap in r²SCAN is typically 20 to 30% too narrow, by our tests."], "values": {"binding_energy_from_the_valence_band_top_eV": 455.11, "counted_from": "the valence band's top"}, "structure": {"cell": {"a": 5.451, "b": 7.624, "c": 5.362}, "sites": [["Ca", "4c", 0.0419, 0.25, 0.4912], ["Ti", "4a", 0, 0, 0], ["O", "4c", 0.481, 0.25, 0.5768], ["O", "8d", 0.21, 0.5403, 0.7094]], "relaxed_in": "r²SCAN", "starting_structure": "a measured one from the Crystallography Open Database"}, "ground_state": {"method": "r²SCAN", "program": "dft", "energy_above_hull_meV_per_atom": 0, "magnetic_order": "none"}, "notes_on_the_results": {"notes": ["The same calculation in plain r²SCAN gives 457.85 eV. Part of that difference is the core's own, and alike in all of the element's crystals."]}, "run_times": {"this_property": ["HSE06 single point (20 atoms, 32 k-points): 34 s on 16 vCPUs (AMD EPYC).", "r²SCAN DFPT permittivity and Born charges with their ground state (20 atoms, 90 k-points, 360-point k-mesh for the field's response in a reduced basis): 94 s on 16 vCPUs (AMD EPYC).", "pydefect, image-charge correction: 2 s on 4 vCPUs (AMD EPYC).", "HSE06 ΔSCF core-level binding energy from a ground state and a spin-polarised core-hole run (80 atoms, 8 k-points): 13 min on 32 vCPUs (AMD EPYC).", "r²SCAN single point (20 atoms, 32 k-points): 4 s on 4 vCPUs (AMD EPYC).", "r²SCAN ΔSCF core-level binding energy from a ground state and a spin-polarised core-hole run (80 atoms, 8 k-points): 44 s on 16 vCPUs (AMD EPYC).", "Together these used 7.4 vCPU-hours."]}}